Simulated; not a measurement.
{"formula": "InAl7N8", "space_group": "Cm", "property": "a dopant's or impurity's charge states, levels and formation energy", "of": {"defect": "C on N's site", "site": ["N", "2a", 0.277, 0, 0.6695]}, "series": ["Guests on N's site in InAl7N8 (Cm)", "C on N's site in different crystals"], "results": {"r²SCAN": {"method": {"name": "r²SCAN supercell at one k-point, searched from several starting structures in PBEsol, corrected for its size, and set against HSE06's band edges, with the energies of the states that are stable or nearly so from a larger supercell of 128 atoms", "program": "VASP 6.6.1 for the supercells and the alignment of the band edges, and our DFT code for the host's permittivities, gap in HSE06 and competing phases, with our own scripts for the search, the relaxations and the size correction", "known_error": "As it's run here, 23 levels of single acceptors were 0.20 eV from measured ones on average, or 48% of their mean depth, and mostly too deep. It gave no value for 1 more, which may be the harder ones. The tests of the method as it's run here weren't blind: the calculation, and our rules for which values count, were refined after results on those cases had been seen, though nothing was fitted to them. With earlier builds and no larger supercell, a blind test missed our pass mark on 15 acceptors, whose depths were 0.20 eV from measured ones on average (75% of the mean depth), and mostly too large. Formation energies were checked only for 8 interstitial 3d metals in Si, and were 0.43 eV (16%) from measured ones on average, and mostly too low.", "formation_energies": "They are VASP's, all lowered by 0.11 eV, which is our DFT code's difference from it on single points at a charge of −1, each with its own elements. That is because VASP's PAW files here are lighter. At a charge of +4 the shifted energy still lies about 0.17 eV above our DFT code's."}, "values": {"host_band_gap_in_HSE06_eV": 4.53, "stable_charges": null, "transition_levels": [{"charges": "+4/+3", "above_valence_band_eV": null, "below_conduction_band_eV": null}, {"charges": "+3/+1", "above_valence_band_eV": null, "below_conduction_band_eV": null}, {"charges": "+1/0", "above_valence_band_eV": 0.58, "below_conduction_band_eV": 3.95}, {"charges": "0/-1", "above_valence_band_eV": 1.76, "below_conduction_band_eV": 2.77}], "formation_energy_with_fermi_level_at_valence_band_top_eV": {"+5": 3.46, "+4": 3.32, "+3": null, "+2": 4.18, "+1": 3.88, "0": 4.46, "-1": 6.22}, "formation_energy_with_fermi_level_in_mid_gap_eV": 3.95, "growth_for_these_energies": {"chemical_potentials_from_elements_at_0_K_eV": {"C": 0.0, "N": -0.2}, "in_equilibrium_with": ["the phases into which the crystal would decompose, in its place", "elemental C", "elemental In", "solid InN from the Materials Project"]}, "unpaired_electrons": {"+4": 1, "+3": 0, "+1": 2, "0": 1, "-1": 0}, "capture_of_a_carrier": {"charge_before": 0, "captures": "electron", "zero_phonon_line_eV": 2.77, "relaxation_energy_eV": 0.77, "mean_phonon_energy_meV": 75, "huang_rhys_factor": 10.3, "classical_barrier_to_nonradiative_capture_eV": 1.29, "emission_peak_if_radiative_eV": 2.0, "emission_width_at_300_K_eV": 0.6}}, "bader_charges": {"method": "Bader's partition of r²SCAN's density in our DFT code, on VASP's structures and spins, in units of e. They are usually much smaller than formal charges.", "by_the_cell's_charge": {"+4": {"guest": -0.36, "atom_that_it_replaces": -2.49, "nearest_neighbours": [{"element": "N", "count": 1, "mean_charge": -1.54, "in_the_perfect_crystal": -2.48}]}, "+1": {"guest": -2.08, "atom_that_it_replaces": -2.49, "nearest_neighbours": [{"element": "Al", "count": 4, "mean_charge": 2.47, "in_the_perfect_crystal": 2.5}]}, "0": {"guest": -2.52, "atom_that_it_replaces": -2.49, "nearest_neighbours": [{"element": "Al", "count": 4, "mean_charge": 2.47, "in_the_perfect_crystal": 2.5}]}, "−1": {"guest": -3.08, "atom_that_it_replaces": -2.49, "nearest_neighbours": [{"element": "Al", "count": 4, "mean_charge": 2.47, "in_the_perfect_crystal": 2.5}]}}}, "second_code": {"method": "Our DFT code repeated the stable states in r²SCAN as single points on VASP's structures and spins, with its own PAW files and its own energies of the elements. It then searched each for a lower electronic state, with the spin free and the atoms held. The structures, the band edges, any change in a larger supercell and any hydrogen-like estimate are taken from the first calculation, so those aren't checked.", "levels_above_valence_band": {"(+1/0)": {"VASP_eV": 0.58, "dft_eV": 0.6, "difference_as_percent_of_the_gap": 0.5}, "(0/−1)": {"VASP_eV": 1.76, "dft_eV": 1.75, "difference_as_percent_of_the_gap": -0.3}}, "formation_energy_from_the_elements_in_mid_gap": {"VASP_eV": 4.26, "dft_eV": 4.15, "difference_as_percent": -2.7}, "search_by_charge": {"+4": "It found no state more than 0.05 eV lower.", "+1": "It found no state more than 0.05 eV lower.", "0": "It found no state more than 0.05 eV lower.", "−1": "It found no state more than 0.05 eV lower."}}, "g0w0": {"method": "Our DFT code ran G₀W₀ from r²SCAN, without spin–orbit coupling, on the host's own cell, with a k-mesh of 3×3×3, and on the defect's closed shells, with the supercell's 64 sites and one k-point. A closed shell's quasiparticle gives the level with the atoms held, and our own code corrects that for the cell's size, taking its charge as a point. VASP's energy of the relaxation that follows is added where an electron leaves, and subtracted where one arrives. A level that takes several electrons at once is the mean of its steps. These levels weren't converged in the cell's size or checked against measurements, and a d or f level can depend strongly on the functional from which G₀W₀ starts.", "host's_gap_eV": 5.17, "levels": {"(0/−1)": {"r²SCAN's_level_as_percent_of_HSE06's_gap": 39, "G₀W₀'s_level_above_its_valence_band_eV": 1.81, "as_percent_of_its_gap": 35, "steps": [{"from_charge": -1, "to_charge": 0, "G₀W₀'s_level_with_the_atoms_held_eV": 1.19, "r²SCAN's_relaxation_energy_eV": 0.6, "change_in_a_larger_supercell_eV": 0.03}]}}}}, "HSE06": {"method": {"name": "HSE06 supercell at one k-point, with the atoms relaxed from where r²SCAN left them after a search in PBEsol, and corrected for its size, with r²SCAN's changes of energy in a larger supercell of 128 atoms", "program": "Our DFT code, after the semilocal runs in VASP 6.6.1, with our own scripts for the search, the relaxations and the size correction", "known_error": "As it's run here, 22 levels of single acceptors were 0.12 eV from measured ones on average, or 29% of their mean depth. It gave no value for 2 more, which may be the harder ones. The tests of the method as it's run here weren't blind: the calculation, and our rules for which values count, were refined after results on those cases had been seen, though nothing was fitted to them."}, "values": {"host_band_gap_eV": 4.54, "stable_charges": null, "transition_levels": [{"charges": "+4/+1", "above_valence_band_eV": null, "below_conduction_band_eV": null}, {"charges": "+1/0", "above_valence_band_eV": 0.38, "below_conduction_band_eV": 4.16}, {"charges": "0/-1", "above_valence_band_eV": 1.56, "below_conduction_band_eV": 2.98}], "capture_of_a_carrier": {"charge_before": 0, "captures": "electron", "zero_phonon_line_eV": 2.98, "relaxation_energy_eV": 0.74, "mean_phonon_energy_meV": 75, "huang_rhys_factor": 9.8, "classical_barrier_to_nonradiative_capture_eV": 1.69, "emission_peak_if_radiative_eV": 2.24, "emission_width_at_300_K_eV": 0.59}}}, "DD-RSH-CAM": {"method": {"name": "DD-RSH-CAM supercell at one k-point, with the atoms relaxed from where r²SCAN left them after a search in PBEsol, and corrected for its size, with r²SCAN's changes of energy in a larger supercell of 128 atoms", "program": "Our DFT code, after the semilocal runs in VASP 6.6.1, with our own scripts for the search, the relaxations and the size correction", "known_error": "As it's run here, 20 levels of single acceptors were 0.53 eV from measured ones on average, or 122% of their mean depth, and mostly too deep. We count that as a miss. It gave no value for 4 more, which may be the harder ones. The tests of the method as it's run here weren't blind: the calculation, and our rules for which values count, were refined after results on those cases had been seen, though nothing was fitted to them."}, "values": {"host_band_gap_eV": 5.22, "stable_charges": null, "transition_levels": [{"charges": "+5/+4", "above_valence_band_eV": 0.61, "below_conduction_band_eV": 4.6}, {"charges": "+4/+1", "above_valence_band_eV": null, "below_conduction_band_eV": null}, {"charges": "+1/0", "above_valence_band_eV": 0.93, "below_conduction_band_eV": 4.29}, {"charges": "0/-1", "above_valence_band_eV": 2.12, "below_conduction_band_eV": 3.1}], "capture_of_a_carrier": {"charge_before": 0, "captures": "electron", "zero_phonon_line_eV": 3.1, "relaxation_energy_eV": 0.8, "mean_phonon_energy_meV": 76, "huang_rhys_factor": 10.6, "classical_barrier_to_nonradiative_capture_eV": 1.65, "emission_peak_if_radiative_eV": 2.3, "emission_width_at_300_K_eV": 0.61}}}}, "formation_energy_from_the_elements_in_mid_gap": {"about": "The guest comes from its element at 0 K, and any atom that it replaces returns to its own, so no compound limits their chemical potentials. The Fermi level is in the middle of HSE06's gap, and each method has its own lowest charge there. The elements have r²SCAN's structures and magnetic orders in each method, but for weak moments and moves worth under 0.05 eV, and any change that r²SCAN found in a larger supercell is added in each. Unless it's noted otherwise, the r²SCAN and rev-vdW-DF2 values are VASP's, shifted by our DFT code's difference from it on single points in r²SCAN. The HSE06 value comes from the same code and supercells as its levels, with no dispersion forces. The rev-vdW-DF2 value comes from single points in VASP on r²SCAN's structures and spins, at each charge within 0.5 eV of the lowest in r²SCAN. HSE06's and rev-vdW-DF2's formation energies haven't been checked against measurements.", "r²SCAN": {"program": "VASP, shifted towards our DFT code", "charge": -1, "energy_eV": 4.15}, "HSE06": {"no_value": "It isn't settled in this method."}, "rev-vdW-DF2": {"program": "VASP, shifted towards our DFT code", "charge": -1, "energy_eV": 4.02}, "agreement": {"on_the_sign": "they agree", "spread_eV": 0.13, "spread_as_percent_of_the_mean_size": 3}}, "explaining_quantities": {"about": "These are for the first supercell, and the charges that came out stable, except those whose energy is only an estimate. Each functional relaxes from the last one's structure, and stops once it's predicted to gain under 8 meV more (16 in r²SCAN, after its first step), so distances may be a few hundredths of an Å off its own minimum, or still the last one's. One k-point can split bonds that should be equal, by as much as 6% for a soft centre in a narrow gap, and so a splitting of that size doesn't show a real distortion. A guest's move off its site may be false too. Orbitals are Kohn–Sham ones at the supercell's one k-point, which misses the band edges, and count from that functional's own valence-band top with no correction for the cell's charge, so they aren't transition levels. The nearest atoms needn't all be bonded.", "host_band_edges_on_r²SCAN's_structure_with_the_mean_potentials_aligned": {"r²SCAN": {"valence_band_top_eV": 0.0, "conduction_band_bottom_eV": 3.81}, "HSE06": {"valence_band_top_eV": -0.63, "conduction_band_bottom_eV": 3.9}}, "host_static_permittivity_in_r²SCAN_principal_values": [8.3, 8.3, 9.5], "r²SCAN": {"moments_and_shares": "within VASP's atomic spheres", "nearest_atoms_of_the_replaced_atom_Å": {"Al": [1.92, 1.92, 1.92, 1.94]}, "by_charge": {"+4": {"is_settled": false, "nearest_atoms_Å": {"Al": [2.16, 2.22, 2.23]}, "guest_off_its_site_Å": 0.16, "largest_move_of_a_host_atom_Å": 1.71, "the_cell's_moment_μB": 1, "moment_on_the_guest_μB": 0.22, "highest_filled_orbital": {"eV": 0.32, "percent_on_the_guest": 30}, "lowest_empty_orbital": {"eV": 1.63, "percent_on_the_guest": 29}}, "+1": {"is_settled": false, "nearest_atoms_Å": {"Al": [2.0, 2.07, 2.07, 2.08]}, "guest_off_its_site_Å": 0.08, "largest_move_of_a_host_atom_Å": 0.15, "the_cell's_moment_μB": 2, "moment_on_the_guest_μB": 0.6, "highest_filled_orbital": {"eV": -0.12, "percent_on_the_guest": 12}, "lowest_empty_orbital": {"eV": 0.49, "percent_on_the_guest": 39}}, "0": {"is_settled": false, "nearest_atoms_Å": {"Al": [1.97, 1.99, 1.99, 2.04]}, "guest_off_its_site_Å": 0.07, "largest_move_of_a_host_atom_Å": 0.1, "the_cell's_moment_μB": 1, "moment_on_the_guest_μB": 0.32, "highest_filled_orbital": {"eV": 0.16, "percent_on_the_guest": 27}, "lowest_empty_orbital": {"eV": 1.34, "percent_on_the_guest": 44}}, "-1": {"is_settled": false, "no_atom_moved_in_this_functional": true, "nearest_atoms_Å": {"Al": [1.92, 1.92, 1.94, 1.94]}, "guest_off_its_site_Å": 0.05, "largest_move_of_a_host_atom_Å": 0.09, "the_cell's_moment_μB": 0, "highest_filled_orbital": {"eV": 0.7, "percent_on_the_guest": 39}, "lowest_empty_orbital": {"eV": 4.83, "percent_on_the_guest": 2}}}}, "HSE06": {"moments_and_shares": "Hirshfeld's and Voronoi's, in our DFT code", "nearest_atoms_of_the_replaced_atom_Å": {"Al": [1.92, 1.92, 1.92, 1.94]}, "by_charge": {"+4": {"is_settled": false, "nearest_atoms_Å": {"Al": [2.16, 2.23, 2.25]}, "guest_off_its_site_Å": 0.16, "largest_move_of_a_host_atom_Å": 1.72, "the_cell's_moment_μB": 1, "moment_on_the_guest_μB": 0.34, "highest_filled_orbital": {"eV": 0.53, "percent_on_the_guest": 34}, "lowest_empty_orbital": {"eV": 2.71, "percent_on_the_guest": 33}}, "+1": {"is_settled": false, "nearest_atoms_Å": {"Al": [2.0, 2.11, 2.12, 2.12]}, "guest_off_its_site_Å": 0.11, "largest_move_of_a_host_atom_Å": 0.18, "the_cell's_moment_μB": 2, "moment_on_the_guest_μB": 1.02, "highest_filled_orbital": {"eV": -0.15, "percent_on_the_guest": 14}, "lowest_empty_orbital": {"eV": 1.45, "percent_on_the_guest": 50}}, "0": {"is_settled": false, "nearest_atoms_Å": {"Al": [1.97, 1.99, 1.99, 2.04]}, "guest_off_its_site_Å": 0.08, "largest_move_of_a_host_atom_Å": 0.11, "the_cell's_moment_μB": 1, "moment_on_the_guest_μB": 0.5, "highest_filled_orbital": {"eV": 0.13, "percent_on_the_guest": 32}, "lowest_empty_orbital": {"eV": 2.03, "percent_on_the_guest": 48}}, "-1": {"is_settled": false, "no_atom_moved_in_this_functional": true, "nearest_atoms_Å": {"Al": [1.93, 1.92, 1.94, 1.94]}, "guest_off_its_site_Å": 0.05, "largest_move_of_a_host_atom_Å": 0.09, "the_cell's_moment_μB": 0, "highest_filled_orbital": {"eV": 0.72, "percent_on_the_guest": 41}, "lowest_empty_orbital": {"eV": 5.61, "percent_on_the_guest": 1}}}}, "DD-RSH-CAM": {"moments_and_shares": "Hirshfeld's and Voronoi's, in our DFT code", "nearest_atoms_of_the_replaced_atom_Å": {"Al": [1.92, 1.92, 1.92, 1.94]}, "by_charge": {"+5": {"is_settled": false, "nearest_atoms_Å": {"Al": [2.07, 2.28, 2.44]}, "guest_off_its_site_Å": 0.23, "largest_move_of_a_host_atom_Å": 2.19, "the_cell's_moment_μB": 0, "highest_filled_orbital": {"eV": -0.23, "percent_on_the_guest": 0}, "lowest_empty_orbital": {"eV": 4.11, "percent_on_the_guest": 36}}, "+4": {"is_settled": false, "nearest_atoms_Å": {"Al": [2.16, 2.23, 2.26]}, "guest_off_its_site_Å": 0.14, "largest_move_of_a_host_atom_Å": 1.75, "the_cell's_moment_μB": 1, "moment_on_the_guest_μB": 0.34, "highest_filled_orbital": {"eV": 0.64, "percent_on_the_guest": 35}, "lowest_empty_orbital": {"eV": 3.74, "percent_on_the_guest": 32}}, "+1": {"is_settled": false, "nearest_atoms_Å": {"Al": [2.0, 2.13, 2.15, 2.15]}, "guest_off_its_site_Å": 0.12, "largest_move_of_a_host_atom_Å": 0.19, "the_cell's_moment_μB": 2, "moment_on_the_guest_μB": 1.07, "highest_filled_orbital": {"eV": -0.12, "percent_on_the_guest": 19}, "lowest_empty_orbital": {"eV": 2.48, "percent_on_the_guest": 51}}, "0": {"is_settled": false, "nearest_atoms_Å": {"Al": [1.98, 2.0, 2.0, 2.06]}, "guest_off_its_site_Å": 0.08, "largest_move_of_a_host_atom_Å": 0.11, "the_cell's_moment_μB": 1, "moment_on_the_guest_μB": 0.52, "highest_filled_orbital": {"eV": 0.22, "percent_on_the_guest": 36}, "lowest_empty_orbital": {"eV": 3.05, "percent_on_the_guest": 48}}, "-1": {"is_settled": false, "nearest_atoms_Å": {"Al": [1.93, 1.93, 1.94, 1.95]}, "guest_off_its_site_Å": 0.04, "largest_move_of_a_host_atom_Å": 0.08, "the_cell's_moment_μB": 0, "highest_filled_orbital": {"eV": 0.83, "percent_on_the_guest": 43}, "lowest_empty_orbital": {"eV": 6.38, "percent_on_the_guest": 1}}}}}, "structure": {"host": {"relaxed_in": "r²SCAN", "relaxed_by": "our DFT code", "cell": {"a": 10.17, "b": 6.315, "c": 7.464, "beta": 132.77}, "sites": [["In", "2a", 0, 0, 0], ["Al", "2a", 0.0872, 0, 0.6678], ["Al", "2a", 0.5008, 0, 0.0076], ["Al", "2a", 0.5767, 0, 0.6676], ["Al", "4b", 0.2497, 0.2528, 0.5039], ["Al", "4b", 0.3373, 0.2498, 0.1753], ["N", "2a", 0.2086, 0, 0.0022], ["N", "2a", 0.277, 0, 0.6695], ["N", "2a", 0.6919, 0, 0.0059], ["N", "2a", 0.7506, 0, 0.6437], ["N", "4b", 0.0273, 0.2674, 0.1858], ["N", "4b", 0.439, 0.2528, 0.5054]], "starting_structure": "an ordered model of a disordered alloy, made by putting other elements into a structure from the Materials Project or the Crystallography Open Database and relaxing it with the learned potential PET-OMat"}, "defect_in_r²SCAN": {"supercell_vectors_Å": [[-5.07, 6.315, 5.478], [5.07, 6.315, -5.478], [-5.1, 6.315, -5.481]], "the_16_nearest_atoms_from_the_guest_by_charge_Å": {"+4, not settled": [["N", 1.03, 0.0, 0.75], ["Al", -0.36, 0.0, 2.13], ["Al", -2.22, 0.0, -0.07], ["Al", 0.52, 1.86, -1.12], ["Al", 0.52, -1.86, -1.12], ["Al", 2.87, 0.0, -0.37], ["N", -2.41, 0.0, 1.84], ["N", 2.36, 1.66, -1.02], ["N", 2.36, -1.66, -1.02], ["N", -0.31, -3.17, -0.17], ["N", -0.31, 3.17, -0.17], ["N", -0.28, 1.71, -2.73], ["N", -0.28, -1.71, -2.73], ["N", -2.77, -1.55, -0.93], ["N", -2.77, 1.55, -0.93], ["N", -0.35, 1.59, 2.91]], "+1, not settled": [["Al", 0.6, 0.0, 1.9], ["Al", 0.55, 1.69, -1.06], ["Al", 0.55, -1.69, -1.06], ["Al", -2.08, 0.0, -0.14], ["N", -2.4, 0.0, 1.72], ["Al", 3.02, 0.0, -0.07], ["N", 2.44, 1.59, -0.98], ["N", 2.44, -1.59, -0.98], ["N", 2.53, 0.0, 1.8], ["N", -0.1, -1.48, 2.78], ["N", -0.1, 1.48, 2.78], ["N", -0.18, -3.17, -0.22], ["N", -0.18, 3.17, -0.22], ["N", -2.66, -1.58, -1.0], ["N", -2.66, 1.58, -1.0], ["N", -0.13, 1.7, -2.77]], "0, not settled": [["Al", 0.56, 0.0, 1.89], ["Al", 0.48, 1.68, -0.96], ["Al", 0.48, -1.68, -0.95], ["Al", -2.03, 0.0, -0.11], ["Al", 2.97, 0.0, -0.04], ["N", -2.41, 0.0, 1.75], ["N", 2.41, 1.6, -0.94], ["N", 2.41, -1.6, -0.94], ["N", 2.5, 0.0, 1.84], ["N", -0.12, -1.48, 2.83], ["N", -0.12, 1.48, 2.83], ["N", -0.16, 1.71, -2.7], ["N", -0.16, -1.71, -2.7], ["N", -0.21, -3.21, -0.18], ["N", -0.21, 3.21, -0.18], ["N", -2.68, -1.58, -0.96]], "-1, not settled": [["Al", 0.51, 1.61, -0.92], ["Al", 0.51, -1.61, -0.92], ["Al", 0.52, 0.0, 1.87], ["Al", -1.94, 0.0, -0.01], ["Al", 2.91, 0.0, -0.02], ["N", -2.47, 0.0, 1.83], ["N", 2.45, -1.63, -0.93], ["N", 2.45, 1.64, -0.93], ["N", 2.49, 0.0, 1.88], ["N", -0.15, 1.72, -2.68], ["N", -0.15, -1.72, -2.68], ["N", -0.2, -3.19, -0.17], ["N", -0.2, 3.19, -0.17], ["N", -0.13, -1.47, 2.87], ["N", -0.13, 1.47, 2.87], ["N", -2.69, 1.57, -0.91]]}}}, "notes": {"on all the methods": ["Charges from +5 to −1 were calculated, in a supercell of 64 atoms whose images lie 9.8 Å apart. There, at one mean-value k-point, away from Γ, VASP relaxed 218 defect structures with PBEsol, and then, with r²SCAN, the best at each charge that the defect held. A relaxation stops, often at its first step in the second functional, once it is predicted to gain under 4 meV more in the first or 8 meV in the second (16 after its first step), and that gain is counted. One that runs out of steps may have up to 50 meV left. The size correction (after Kumagai and Oba) uses a static permittivity of 8.3 to 9.5 by axis. Of the structures in PBEsol, 48 began from random distortions on the reported site, at charges of +5, +4, +3, +1, 0 and −1, and twelve of these came to no usable end. Where PBEsol left other forms near the best there, the lowest few were relaxed in r²SCAN too. Last, nine in PBEsol began from the best structure of a nearby charge. That stage, with its finds carried to nearby charges, lowered the first supercell's own state by 0.22 eV at +5. Each of three sites of N had its own search through the charges. The numbers here are for the site N2, on which the defect costs least in r²SCAN, to within 0.05 eV, at a charge of 0. Of the six sites that N has, only three were calculated.", "The levels on the other sites are only for information, and are from r²SCAN's energies in the first supercell, counted from HSE06's valence-band top. On N3 it costs 0.08 eV less in mid-gap, and has (+3/+1) at 0.72 eV; (+1/0) at 0.78 eV; (0/−1) at 1.60 eV. On N5 it costs 0.25 eV more in mid-gap, and has (+3/+1) at 0.82 eV; (+1/0) at 0.92 eV; (0/−1) at 2.03 eV.", "Only the nearest neighbours are listed, so longer bonds may be left out.", "An element's sites are numbered in the order in which the structure lists them.", "Every value leaves out spin–orbit coupling, which in r²SCAN hardly changes the host's gap.", "The host was relaxed with its symmetry kept. On a coarser k-mesh that both codes took, VASP's gap with the supercell's PAW files differs from our DFT code's in HSE06 by −0.011 eV (−0.2%), and in DD-RSH-CAM by −0.041 eV (−0.8%). The conduction-band bottom is set by our DFT code's gap, so depths below it from VASP's cells would change by as much against VASP's own.", "DD-RSH-CAM's share of exact exchange comes from the electronic permittivity in r²SCAN, and wasn't made self-consistent. Fitted to the screening in the random-phase approximation on r²SCAN's bands, its inverse range is 1.43 Å⁻¹.", "The search can still miss a lower structure. In 91 settled defects of a random sample, twelve further random starting structures at each charge that they held lowered the least energy at some Fermi level by over 0.1 eV in 11, in r²SCAN's first supercell. The median of those falls was 0.4 eV (17% of the gap), and the largest 1.9 eV. Counting unstable charges too, 27 of 424 states fell by over 0.1 eV. This record's values include no such further random structures.", "At a charge of +5, the stage with random starts replaced the search's earlier state, for a gain of under 0.5 eV. That earlier state didn't go on to any larger supercell or hybrid, where it could be the lower. ", "To scale any error here, 0.1 eV is 2.2% of this crystal's gap in HSE06. The tests and other runs of ours that the methods' notes cite mostly used earlier builds of the programs."], "on r²SCAN": ["Aligned by the mean electrostatic potential, HSE06's valence-band top lies 0.63 eV below r²SCAN's, and its conduction-band bottom 0.09 eV above r²SCAN's, whose gap is 3.81 eV with the supercell's settings. Unless it is said below, a deep level stays put while those edges move, so its depth changes by that edge's shift.", "With r²SCAN, VASP also relaxed the states that are stable or nearly so in a larger supercell, of 128 atoms whose images lie 12.0 Å apart, and corrected them likewise. That changed their energies by −0.08 eV at +5, +0.05 eV at +4, +0.10 eV at +3, −0.16 eV at +2, +0.09 eV at +1, −0.01 eV at 0 and +0.02 eV at −1. The results include those changes, while the structures and the relaxation that follows a capture are the first cell's. Any other charge takes the change of the nearest one that was repeated. Counting from the valence-band top, the first cell alone gave (+4/+1) at 0.17 eV; (+1/0) at 0.68 eV; (0/−1) at 1.73 eV. Not all of that is settled.", "At a charge of −1, it has 4 Al at 1.93 Å, where N had 4 Al at 1.92 Å. At a charge of 0, with one unpaired electron and 54% of the atoms' spin on one C, it has 4 Al at 1.97 to 2.04 Å, where N had 4 Al at 1.92 Å. At a charge of +1, with two unpaired electrons and 48% of the atoms' spin on one C, it has 4 Al at 2.00 to 2.08 Å, where N had 4 Al at 1.92 Å.", "By these energies the crystal can't form from N₂ at 1000 K and 1 bar (−1.03 eV for N), so, of the growths that its competing phases allow, the one that needs the least of that gas is taken, whether or not it is the best. These energies put the crystal 45 meV per atom above its competing phases of other formulas, so it is taken as level with them, which narrows the chemical potentials' range or fixes them.", "At a charge of 0 the defect can capture an electron from the conduction-band bottom, which frees 2.77 eV. The atoms then move, by 1.3 amu^½ Å in mass-weighted distance, and give 0.77 eV to phonons, so the emission peaks at 2.00 eV. Of that relaxation, 0.24 eV is the correction for the cell's size, mostly for the ions' polarisation beyond it. The motion and its forces are only those within the cell. By the forces that set off that motion, the phonons' mean energy is 75 meV, and so the Huang–Rhys factor is 10. That makes the band 0.57 eV wide at half its height in the cold, and 0.60 eV at 300 K. The two states' parabolas cross 1.3 eV up, which is the classical barrier to capture without light. Any error in HSE06's gap passes into these energies. Stiff modes rule the phonons' mean energy, so the Huang–Rhys factor is a lower bound. In our tests of an earlier version of this method in GaN, emission peaks were 0.15 to 0.9 eV too low, or 4 to 26% of its gap.", "The closed shell at a charge of +3 came out unstable beside a stable open one, from whose structure it may not have been started. So a lower form or spin of it may have been missed, and its energy and levels aren't settled.", "These numbers aren't settled, and are only for information. The charges that came out stable are +4, +1, 0 and −1. With the Fermi level at the valence-band top, the formation energy came out at 3.66 eV at a charge of +3. Counted from the valence-band top, the runs put the level (+4/+1) at 0.19 eV.", "At a charge of +5, where it isn't stable, the last carriers may be the band's own, which only so small a cell holds near the defect. The size correction reaches 5.1 eV in the first supercell, so the energy at a charge of +5, +4 and +3 is less sure. The level (+1/0) lies inside r²SCAN's own valence band, and would leave the gap if it moved with that edge to HSE06's. Its structure at a charge of +3 isn't described here, and may differ by bonds that are broken or made. HSE06 often makes so wide a gap too narrow, by a few tenths of an eV or, in the widest, by over 2 eV, so levels may lie further from one edge or both than is given, and one just inside the true gap may be missed. The edges' error also passes into the formation energies of charged states, and of those with a shallow or localised carrier.", "The chemical potentials rest on energies at 0 K in r²SCAN, by our DFT code, of the elements, the host and any competing phases, each relaxed within its symmetry and searched for lower magnetic states in small cells. Those phases were picked from lists of known and predicted crystals by earlier calculations and learned potentials' estimates, so one may have been missed. Unmeasured cells that seem to be only the host with a little of the guest weren't counted."], "on HSE06": ["Our DFT code then relaxed the perfect cell and eight of the defect's structures in HSE06, on the same lattice. The perfect cell's atoms moved by up to 0.01 Å, which gained 0.01 eV, and the defect's structures were given the same moves beforehand. The valence-band top and the gap of 4.54 eV are HSE06's by our DFT code for the crystal's own cell, whose atoms were relaxed likewise, but on a k-mesh and with its symmetry kept. That widened the gap by 0.01 eV.", "The study in r²SCAN has these doubts. The closed shell at a charge of +3 came out unstable beside a stable open one, from whose structure it may not have been started. So a lower form or spin of it may have been missed, and its energy and levels aren't settled. The hybrid started only from its structures, so a level beside a charge of +3 isn't settled here either.", "At each structure's end our DFT code searched for a lower electronic state, with the net spin free. The atoms were held in that search, so it can miss a state that is lower only once they have moved. For the states that count it found none more than 0.03 eV lower.", "With r²SCAN, VASP also relaxed the states that are stable or nearly so in a larger supercell, of 128 atoms whose images lie 12.0 Å apart, and corrected them likewise. That changed their energies by −0.08 eV at +5, +0.05 eV at +4, +0.10 eV at +3, −0.16 eV at +2, +0.09 eV at +1, −0.01 eV at 0 and +0.02 eV at −1. HSE06 wasn't run in that cell, and its energies at those charges are given the same changes. Any other charge takes the change of the nearest one that was repeated.", "As the Fermi level rises through the gap, the defect's charge seems to go from +4 to +1, then 0, then −1. (+4/+1) isn't settled, and came out 0.31 eV above the valence-band top and 4.23 eV below the conduction-band bottom. It takes more than one electron at once (negative U), and there the charge +3 lies 0.00 eV higher and +2 lies 0.40 eV higher. (+1/0) lies 0.38 eV above the valence-band top and 4.16 eV below the conduction-band bottom. (0/−1) lies 1.56 eV above the valence-band top and 2.98 eV below the conduction-band bottom.", "Counting from the valence-band top, the study from r²SCAN's energies, in HSE06's gap of 4.53 eV on r²SCAN's structure, has (+4/+1) at 0.19 eV; (+1/0) at 0.58 eV; (0/−1) at 1.76 eV. Not all of that study's levels are settled.", "At a charge of −1, it has 4 Al at 1.93 Å, where N had 4 Al at 1.93 Å. At a charge of 0, with one unpaired electron and 50% of the atoms' spin on one C, it has 4 Al at 1.97 to 2.04 Å, where N had 4 Al at 1.93 Å. At a charge of +1, with two unpaired electrons and 51% of the atoms' spin on one C, it has 4 Al at 2.00 to 2.12 Å, where N had 4 Al at 1.93 Å.", "The defect's own relaxation in HSE06 gained 0.06 eV at +5, 0.03 eV at +4, 0.02 eV at +3, 0.02 eV at +2, 0.04 eV at +1, 0.00 eV at 0 and 0.00 eV at −1.", "At a charge of 0 the defect can capture an electron from the conduction-band bottom, which frees 2.98 eV. The atoms then move, by 1.3 amu^½ Å in mass-weighted distance, and give 0.74 eV to phonons, so the emission peaks at 2.24 eV. Of that relaxation, 0.22 eV is the correction for the cell's size, mostly for the ions' polarisation beyond it. The motion and its forces are only those within the cell. By the forces that set off that motion, the phonons' mean energy is 75 meV, and so the Huang–Rhys factor is 9.8. That makes the band 0.56 eV wide at half its height in the cold, and 0.59 eV at 300 K. The two states' parabolas cross 1.7 eV up, which is the classical barrier to capture without light. Any error in HSE06's gap passes into these energies. Stiff modes rule the phonons' mean energy, so the Huang–Rhys factor is a lower bound. This hybrid's light, as it's calculated here, wasn't checked against measurement.", "HSE06 often makes so wide a gap too narrow, by a few tenths of an eV or, in the widest, by over 2 eV, so levels may lie further from one edge or both than is given, and one just inside the true gap may be missed."], "on DD-RSH-CAM": ["Our DFT code then relaxed the perfect cell and eight of the defect's structures in DD-RSH-CAM, on the same lattice. The perfect cell's atoms moved by up to 0.01 Å, which gained 0.01 eV, and the defect's structures were given the same moves beforehand. The valence-band top and the gap of 5.22 eV are DD-RSH-CAM's by our DFT code for the crystal's own cell, whose atoms were relaxed likewise, but on a k-mesh and with its symmetry kept. That widened the gap by 0.01 eV. DD-RSH-CAM's share of exact exchange falls from 100% at short range to 22% at long range, which is the inverse of the crystal's electronic permittivity, and is half way between at 0.3 Å.", "The study in r²SCAN has these doubts. The closed shell at a charge of +3 came out unstable beside a stable open one, from whose structure it may not have been started. So a lower form or spin of it may have been missed, and its energy and levels aren't settled. The hybrid started only from its structures, so a level beside a charge of +3 isn't settled here either.", "At each structure's end our DFT code searched for a lower electronic state, with the net spin free. The atoms were held in that search, so it can miss a state that is lower only once they have moved. For the states that count it found none more than 0.03 eV lower.", "With r²SCAN, VASP also relaxed the states that are stable or nearly so in a larger supercell, of 128 atoms whose images lie 12.0 Å apart, and corrected them likewise. That changed their energies by −0.08 eV at +5, +0.05 eV at +4, +0.10 eV at +3, −0.16 eV at +2, +0.09 eV at +1, −0.01 eV at 0 and +0.02 eV at −1. DD-RSH-CAM wasn't run in that cell, and its energies at those charges are given the same changes. Any other charge takes the change of the nearest one that was repeated.", "As the Fermi level rises through the gap, the defect's charge seems to go from +5 to +4, then +1, then 0, then −1. (+5/+4) lies 0.61 eV above the valence-band top and 4.60 eV below the conduction-band bottom. (+4/+1) isn't settled, and came out 0.90 eV above the valence-band top and 4.31 eV below the conduction-band bottom. It takes more than one electron at once (negative U), and there the charge +3 lies 0.01 eV higher and +2 lies 0.50 eV higher. (+1/0) lies 0.93 eV above the valence-band top and 4.29 eV below the conduction-band bottom. (0/−1) lies 2.12 eV above the valence-band top and 3.10 eV below the conduction-band bottom.", "Counting from the valence-band top, the study from r²SCAN's energies, in HSE06's gap of 4.5 eV, has (+4/+1) at 0.19 eV; (+1/0) at 0.58 eV; (0/−1) at 1.76 eV. That puts (+4/+1) 4.34 eV, (+1/0) 3.95 eV and (0/−1) 2.77 eV below HSE06's conduction-band bottom. Not all of that study's levels are settled.", "At a charge of −1, it has 4 Al at 1.94 Å, where N had 4 Al at 1.93 Å. At a charge of 0, with one unpaired electron and 52% of the atoms' spin on one C, it has 4 Al at 1.98 to 2.06 Å, where N had 4 Al at 1.93 Å. At a charge of +1, with two unpaired electrons and 54% of the atoms' spin on one C, it has 4 Al at 2.00 to 2.15 Å, where N had 4 Al at 1.93 Å.", "The defect's own relaxation in DD-RSH-CAM gained 0.13 eV at +5, 0.07 eV at +4, 0.05 eV at +3, 0.04 eV at +2, 0.08 eV at +1, 0.01 eV at 0 and 0.00 eV at −1.", "At a charge of 0 the defect can capture an electron from the conduction-band bottom, which frees 3.10 eV. The atoms then move, by 1.2 amu^½ Å in mass-weighted distance, and give 0.80 eV to phonons, so the emission peaks at 2.30 eV. Of that relaxation, 0.23 eV is the correction for the cell's size, mostly for the ions' polarisation beyond it. The motion and its forces are only those within the cell. By the forces that set off that motion, the phonons' mean energy is 76 meV, and so the Huang–Rhys factor is 11. That makes the band 0.58 eV wide at half its height in the cold, and 0.61 eV at 300 K. The two states' parabolas cross 1.6 eV up, which is the classical barrier to capture without light. Any error in DD-RSH-CAM's gap passes into these energies. Stiff modes rule the phonons' mean energy, so the Huang–Rhys factor is a lower bound. This hybrid's light, as it's calculated here, wasn't checked against measurement.", "At a charge of +5 the correction for the cell's size is 5.2 eV. It takes the charge as a point, and hasn't been tested here at so high a charge, so what rests on that state is less sure than usual.", "No charge more positive than +5 was calculated, though it may reach one, so a level may be missing, and the formation energy too high."]}, "run_times": ["HSE06 single point, with a search for lower states, in our DFT code, 2 runs (64 atoms): 87 to 257 s each on 8 vCPUs (Intel Xeon).", "HSE06 relaxation, with a search for lower states, in our DFT code, 9 runs (64 atoms): 107 to 900 s each on 8 vCPUs (AMD EPYC, Intel Xeon).", "HSE06 band edges of the host in our DFT code (16 atoms): 20 s on 16 vCPUs (AMD EPYC).", "HSE06 relaxation of the host's own cell in our DFT code (16 atoms): 82 s on 8 vCPUs (Intel Xeon).", "HSE06 band edges of the host in our DFT code (16 atoms): 69 s on 8 vCPUs (Intel Xeon).", "DD-RSH-CAM single point, with a search for lower states, in our DFT code, 2 runs (64 atoms): 98 to 163 s each on 8 vCPUs (AMD EPYC, Intel Xeon).", "DD-RSH-CAM relaxation, with a search for lower states, in our DFT code, 9 runs (64 atoms): 187 to 1,175 s each on 8 vCPUs (AMD EPYC, Intel Xeon).", "DD-RSH-CAM band edges of the host in our DFT code (16 atoms): 29 s on 16 vCPUs (AMD EPYC).", "DD-RSH-CAM relaxation of the host's own cell in our DFT code (16 atoms): 123 s on 8 vCPUs (Intel Xeon).", "DD-RSH-CAM band edges of the host in our DFT code (16 atoms): 55 s on 8 vCPUs (Intel Xeon).", "HSE06 single point of a reference in our DFT code, 2 runs (2 to 4 atoms): 8 to 26 s each on 8 vCPUs (AMD EPYC).", "r²SCAN single point, with a search for lower states, in our DFT code, 5 runs (64 atoms): 27 to 103 s each on 8 vCPUs (AMD EPYC, Intel Xeon).", "r²SCAN single point of a reference in our DFT code, 2 runs (2 to 4 atoms): 3 to 4 s each on 8 vCPUs (AMD EPYC).", "G₀W₀ of the host in our DFT code (16 atoms): 14 s on 16 vCPUs (AMD EPYC).", "G₀W₀ of a doped supercell in our DFT code (64 atoms): 110 s on 16 vCPUs (Intel Xeon)."]}